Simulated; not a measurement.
{"formula": "Cd2B2O5", "space_group": "P-1", "property": "point defect", "of": {"defect": "O vacancy", "site": ["O", "2i", 0.2713, 0.705, 0.0645]}, "method": {"name": "HSE06 supercell at one k-point, with the atoms held where r²SCAN left them after a search in PBEsol, and corrected for its size", "program": "VASP 6.6.1, with our DFT code for the band gap and the permittivities, and pydefect 0.10.1 for the correction", "known_error": "Seven anion vacancies' levels were 0.5 eV from measured ones on average."}, "notes": ["Charges from +2 to 0 were calculated, in a supercell of 90 atoms whose images lie 9.5 Å apart. There, at one mean-value k-point, away from Γ, VASP relaxed eight defect structures with PBEsol, and then, with r²SCAN, the best at each charge that the defect held. A relaxation stops, often at its first step in the second functional, once it is predicted to gain under 4 meV more in the first or 8 meV in the second, and that gain is counted. One that runs out of steps may have up to 50 meV left. The size correction (after Kumagai and Oba) uses a static permittivity of 7.3 to 11.0 by axis. Of three sites it is on the one that is lowest at a charge of +2, by 0.08 and 0.09 eV in PBEsol. Its other charges were started only there, and on another site its levels may differ. Of the five sites that O has, only three were calculated.", "The remaining notes are on the crystal's structure and ground state.", "The gap in r²SCAN is typically 20 to 30% too narrow, by our tests."], "caution": "Some of these results are doubtful; see the notes after them.", "values": {"host_band_gap_eV": 4.36, "stable_charges": [2, 0], "further_charges_may_be_stable": true, "transition_levels": [{"charges": "+2/0", "above_valence_band_eV": 2.65, "below_conduction_band_eV": 1.71}]}, "structure": {"cell": {"a": 3.45, "b": 6.372, "c": 9.965, "alpha": 105.72, "beta": 90.78, "gamma": 91.82}, "sites": [["Cd", "2i", 0.2257, 0.3473, 0.0924], ["Cd", "2i", 0.2495, 0.7764, 0.6255], ["B", "2i", 0.3227, 0.8745, 0.1813], ["B", "2i", 0.3284, 0.3274, 0.656], ["O", "2i", 0.2007, 0.0802, 0.1981], ["O", "2i", 0.2569, 0.2922, 0.5177], ["O", "2i", 0.2713, 0.705, 0.0645], ["O", "2i", 0.2737, 0.524, 0.7495], ["O", "2i", 0.4767, 0.1527, 0.6999]], "relaxed_in": "r²SCAN", "starting_structure": "a measured one from the Crystallography Open Database"}, "ground_state": {"method": "r²SCAN", "program": "our DFT code", "energy_above_hull_meV_per_atom": 0, "magnetic_order": "none"}, "notes_on_the_results": {"notes": ["VASP then ran HSE06 on three of the defect's structures and on the perfect cell, with the atoms held. Those are the states that were stable in r²SCAN or might become so, and the hybrid hasn't tested any other charge. The valence-band top is the perfect cell's highest level, moved by r²SCAN's step from its k-point to the true top, and the gap of 4.4 eV is HSE06's by our DFT code.", "As the Fermi level rises through the gap, the defect's charge goes from +2 to 0. (+2/0) lies 2.65 eV above the valence-band top and 1.71 eV below the conduction-band bottom. It takes more than one electron at once (negative U), and there the charge +1 lies 0.34 eV higher. No negative state was found to be stable in the gap.", "Counting from the valence-band top, the study from r²SCAN's energies, in the same gap, has (+2/0) at 2.58 eV.", "At a charge of +2, one O atom nearby moves 1.9 Å, into the empty site (so that the vacancy is then on that atom's site), and then has 1 B at 1.24 Å. At a charge of 0, its nearest B (at first 1.36 Å away) moves about 0.15 Å inwards.", "No run was made at a negative charge, since the search stops where PBEsol shows no level of the defect's own for more electrons, so such a state isn't ruled out.", "At a charge of +2 the vacancy has moved from the site that is named to a neighbouring one, which may be of another kind. Only the nearest neighbours are listed, so longer bonds may be left out.", "HSE06 often makes so wide a gap too narrow, by a few tenths of an eV or, in the widest, by over 2 eV, so levels may lie further from one edge or both than is given, and one just inside the true gap may be missed."]}, "run_times": {"this_property": ["Our DFT code, r²SCAN single point (18 atoms, 48 k-points): 14 s on 4 vCPUs (Intel Xeon 6975P-C).", "Our DFT code, HSE06 single point with band energies (18 atoms, 30 k-points, bands at 1 k-point): 91 s on 16 vCPUs (Intel Xeon).", "Our DFT code, r²SCAN single point with band energies (18 atoms, 96 k-points, bands at 4 k-points): 32 s on 4 vCPUs (Intel Xeon 6975P-C).", "Our DFT code, r²SCAN DFPT Γ-point phonons, permittivity and Born charges with their ground state (18 atoms, 48 k-points, further k-points of its own for the field's response): 6 s on one H100 GPU.", "pydefect, finite-size charge corrections, 10 runs: 2 to 3 s each on 4 vCPUs (AMD EPYC), summing to 24 s.", "Its runs, timed or not, include those on the perfect crystal, and the semilocal search for the defect's structures."]}}